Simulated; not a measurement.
{"formula": "Ag2Au3", "space_group": "C2/m", "property": "orbital make-up of the electronic states", "method": {"name": "r²SCAN, with Löwdin's projections of the states", "program": "our DFT code", "known_error": "In our tests on 61 crystals, our DFT code and VASP agreed within 0.05 eV on a centre and 1 point on a share nine times in ten, but another choice of orbitals often changes a share by 10 to 60% of itself, and typically moves a centre by 0.1 eV, or by 0.3 for an early metal's d and 0.7 for a metal's p."}, "notes": ["Our DFT code projects the states on free atoms' orbitals, made orthogonal by Löwdin's method, and our own script averages over energy, so counts and shares are approximate.", "A shell's centre is the mean energy of the middle 80% of its filled states, over all its element's atoms, and its marks are the means around their 10% and 90% points. Its count includes its share of the bonds, so a formally empty shell has one too.", "Energies are from the Fermi level, and states are counted down to −12 eV. A shell may have gaps between its marks, so its centre is a mean and needn't be a level. Weight in a distant band can pull a mark far out, and the centre too.", "Densities of states are of both spins, and are converged to about 5%, except beside narrow peaks and in dips. Those at the Fermi level are averaged over about 0.1 eV, so beside a steep edge they take in its tail.", "These states are calculated without spin–orbit coupling, which would split Au 5d."], "caution": "Some of these results are doubtful; see the notes after them.", "structure": {"cell": {"a": 9.639, "b": 2.907, "c": 7.122, "beta": 119.21}, "sites": [["Ag", "4i", 0.1991, 0, 0.7986], ["Au", "2a", 0, 0, 0], ["Au", "4i", 0.401, 0, 0.6024]], "relaxed_in": "r²SCAN", "starting_structure": "a calculated one from the Alexandria database"}, "values": {"filled_shells": {"Ag 4d": {"electrons_per_atom": 9.9, "centre_eV": -4.64, "lower_mark_eV": -6.2, "upper_mark_eV": -3.0}, "Au 5d": {"electrons_per_atom": 9.8, "centre_eV": -4.3, "lower_mark_eV": -6.3, "upper_mark_eV": -2.5}}, "states_at_the_fermi_level_per_eV_per_atom": 0.24, "mean_states_per_eV_per_atom_in_ranges_from_the_fermi_level": {"−1.5 to 0 eV": 0.25, "−0.3 to 0 eV": 0.24, "0 to 0.3 eV": 0.25, "0 to 1.5 eV": 0.26}, "shares_at_the_fermi_level_percent": {"Au 5d": 18, "Ag 4d": 7, "the rest": 76}, "states_at_the_fermi_level_per_eV_per_atom_of_its_element": {"Ag 4d": 0.041, "Au 5d": 0.072}}, "ground_state": {"method": "r²SCAN", "program": "our DFT code", "energy_above_hull_meV_per_atom": 10, "magnetic_order": "none"}, "repeats": [{"of": "the analysis of the shells", "report": ["Our own script projected VASP's r²SCAN states of our DFT code's structure on free atoms' orbitals, made orthogonal by Löwdin's method, so counts and shares are approximate.", "Filled states per atom, of the shells that this analysis covers, with their centre, and in brackets their mean energies around the 10% and the 90% mark: Ag 4d, 9.9 electrons at −4.63 eV (−6.23 to −2.97); Au 5d, 9.8 electrons at −4.32 eV (−6.28 to −2.52).", "Energies are from the Fermi level, and states are counted down to −12 eV. A shell may have gaps between its marks, and a little weight in a distant band can pull either one far out."]}, {"of": "the analysis of the Fermi level", "report": ["Our own script projected VASP's r²SCAN states of our DFT code's structure on free atoms' orbitals, made orthogonal by Löwdin's method, so counts and shares are approximate.", "States at the Fermi level, per eV and per atom of each element: Ag 4d 0.041 and Au 5d 0.069. So the states there are 7% Ag 4d, 17% Au 5d and 76% in other orbitals.", "All the states, of both spins, per eV and atom: 0.243 at the Fermi level. Below it they average 0.243 over 0.3 eV and 0.249 over 1.5 eV, and above it 0.248 and 0.256.", "Within 1.5 eV of the Fermi level, and averaged over about 0.1 eV, that density is highest (0.27) at −0.45 eV. It is lowest (0.24) at −1.45 eV."]}], "notes_on_the_results": {"notes": ["Within 1.5 eV of the Fermi level the density of states, per eV and atom and averaged over about 0.1 eV, is highest (0.27) at −0.45 eV. Within 1.5 eV of the Fermi level it is lowest (0.24) at −1.45 eV.", "The rest of the states lies in shells that aren't named, such as most elements' outer s, or in no orbital, as between the atoms. At the Fermi level it is so large that the named shells are a poor description. Most metals' empty p shells aren't projected on, so their neighbours' counts and shares take in part of that weight.", "The remaining notes are on the crystal's structure and ground state.", "Another structure of this formula, one from OQMD in space group P4/m, lies 10 meV per atom below the crystal."]}, "run_times": {"this_property": ["Our DFT code, r²SCAN single point with density of states (5 atoms, 13×13×13 k-mesh, 24×24×24 k-mesh for the density of states): 37 s on 16 vCPUs (AMD EPYC)."]}}